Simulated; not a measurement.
{"formula": "BiSbTe3", "space_group": "P2/m", "property": "a dopant's or impurity's charge states, levels and formation energy", "of": {"defect": "interstitial Li"}, "series": ["Guests between the atoms in BiSbTe3 (P2/m)", "Li between the atoms in different crystals"], "results": {"r²SCAN+rVV10": {"method": {"name": "r²SCAN+rVV10 supercell at one k-point, searched from several starting structures in PBEsol, corrected for its size, and set against HSE06's band edges, with the energies of the states that are stable or nearly so from a larger supercell of 100 atoms at four k-points", "program": "VASP 6.6.1 for the supercells and the alignment of the band edges, and our DFT code for the host's permittivities, gap in HSE06 and competing phases, with our own scripts for the search, the relaxations and the size correction", "known_error": "As it's run here, against 10 measured levels of interstitials (all in Si or Ge), this method was 0.08 eV off on average, or 7% of the gap (18% at worst), where guessing mid-gap is 27% off. Any that it didn't find in the gap (2) count as at its edge. That passed our mark. For impurities of all sorts it missed our pass mark in Ge, since it lacked over a fifth of the levels and it often mistook the change from one guest to another: 29 levels were 24% of the gap off on average, and mostly too high. The tests of the method as it's run here weren't blind: the calculation, and our rules for which values count, were refined after results on those cases had been seen, though nothing was fitted to them. Formation energies were checked only for 8 interstitial 3d metals in Si, and were 0.43 eV (16%) from measured ones on average, and mostly too low.", "formation_energies": "They are VASP's, all lowered by 0.01 eV, which is our DFT code's difference from it on single points at a charge of +1, each with its own elements. That is because VASP's PAW files here are lighter."}, "values": {"host_band_gap_in_HSE06_eV": 0.6, "stable_charges": [1, 0], "transition_levels": [{"charges": "+1/0", "rests_on": "a hydrogen-like model with r²SCAN's band mass", "above_valence_band_eV": 0.6, "below_conduction_band_eV": 0.0, "kind": "shallow donor"}], "formation_energy_with_fermi_level_at_valence_band_top_eV": {"+1": 0.07, "0": 0.68}, "formation_energy_with_fermi_level_in_mid_gap_eV": 0.38, "growth_for_these_energies": {"favours_the_defect": "most", "chemical_potentials_from_elements_at_0_K_eV": {"Li": -1.66}, "in_equilibrium_with": ["elemental Sb", "solid Sb₂Te₃ from the Materials Project", "solid Li₂Te from the Materials Project"]}}, "bader_charges": {"method": "Bader's partition of r²SCAN+rVV10's density in our DFT code, on VASP's structures and spins, in units of e. They are usually much smaller than formal charges.", "by_the_cell's_charge": {"+1": {"guest": 0.89, "nearest_neighbours": [{"element": "Sb", "count": 2, "mean_charge": 0.6, "in_the_perfect_crystal": 0.6}, {"element": "Te", "count": 6, "mean_charge": -0.5, "in_the_perfect_crystal": -0.38}]}}}, "second_code": {"method": "Our DFT code repeated the stable states in r²SCAN+rVV10 as single points on VASP's structures and spins, with its own PAW files and its own energies of the elements. It then searched each for a lower electronic state, with the spin free and the atoms held. The structures, the band edges, any change in a larger supercell and any hydrogen-like estimate are taken from the first calculation, so those aren't checked.", "formation_energy_from_the_elements_in_mid_gap": {"VASP_eV": -1.27, "dft_eV": -1.28, "difference_as_percent": -0.9}, "search_by_charge": {"+1": "It found no state more than 0.05 eV lower."}}}, "HSE06": {"method": {"name": "HSE06 supercell at one k-point, with the atoms relaxed from where r²SCAN+rVV10 left them after a search in PBEsol, and corrected for its size, with r²SCAN+rVV10's changes of energy in a larger supercell of 100 atoms at four k-points", "program": "Our DFT code, after the semilocal runs in VASP 6.6.1, with our own scripts for the search, the relaxations and the size correction", "known_error": "As it's run here, against 9 measured levels of interstitials (all in Si or Ge), this method was 0.13 eV off on average, or 12% of the gap (28% at worst), where guessing mid-gap is 26% off. Any that it didn't find in the gap (2) count as at its edge. That missed our pass mark, since it lacked over a fifth of the levels. It gave no value for 1 more. For impurities of all sorts it missed our pass mark in Ge, since it lacked over a fifth of the levels and it often mistook the change from one guest to another: 30 levels were 24% of the gap off on average, and mostly too high. The tests of the method as it's run here weren't blind: the calculation, and our rules for which values count, were refined after results on those cases had been seen, though nothing was fitted to them."}, "values": {"host_band_gap_eV": 0.63, "stable_charges": [1, 0], "transition_levels": [{"charges": "+1/0", "rests_on": "a hydrogen-like model with r²SCAN's band mass", "above_valence_band_eV": 0.63, "below_conduction_band_eV": 0.0, "kind": "shallow donor"}]}}, "DD-RSH-CAM": {"method": {"name": "DD-RSH-CAM supercell at one k-point, with the atoms relaxed from where r²SCAN+rVV10 left them after a search in PBEsol, and corrected for its size, with r²SCAN+rVV10's changes of energy in a larger supercell of 100 atoms at four k-points", "program": "Our DFT code, after the semilocal runs in VASP 6.6.1, with our own scripts for the search, the relaxations and the size correction", "known_error": "As it's run here, against 9 measured levels of interstitials (all in Si or Ge), this method was 0.23 eV off on average, or 20% of the gap (54% at worst), and mostly too high, where guessing mid-gap is 26% off. Any that it didn't find in the gap (2) count as at its edge. That missed our pass mark, since it lacked over a fifth of the levels. It gave no value for 1 more. For impurities of all sorts it missed our pass mark in Ge, since it lacked over a fifth of the levels and it often mistook the change from one guest to another: 30 levels were 23% of the gap off on average, and mostly too high. The tests of the method as it's run here weren't blind: the calculation, and our rules for which values count, were refined after results on those cases had been seen, though nothing was fitted to them."}, "values": {"host_band_gap_eV": 0.47, "stable_charges": [1, 0], "transition_levels": [{"charges": "+1/0", "rests_on": "a hydrogen-like model with r²SCAN's band mass", "above_valence_band_eV": 0.47, "below_conduction_band_eV": 0.0, "kind": "shallow donor"}]}}}, "agreement": "The functionals r²SCAN+rVV10, HSE06 and DD-RSH-CAM agree that this defect can turn positive (a donor level), and that it is stable at a charge of +1 and 0. A level counts here however deep it is, and needn't dope the crystal. The one level that can be compared is (+1/0): r²SCAN+rVV10, HSE06 and DD-RSH-CAM make it shallow by the same hydrogen-like model, and differ by under 1% of the gap. These results aren't independent: the hybrids start from r²SCAN+rVV10's structures and spins, or from each other's, and try no other charge, and r²SCAN+rVV10 takes HSE06's band edges.", "formation_energy_from_the_elements_in_mid_gap": {"about": "The guest comes from its element at 0 K, and any atom that it replaces returns to its own, so no compound limits their chemical potentials. The Fermi level is in the middle of HSE06's gap, and each method has its own lowest charge there. The elements have r²SCAN's structures and magnetic orders in each method, but for weak moments and moves worth under 0.05 eV, and any change that r²SCAN found in a larger supercell is added in each. Unless it's noted otherwise, the r²SCAN and rev-vdW-DF2 values are VASP's, shifted by our DFT code's difference from it on single points in r²SCAN. The HSE06 value comes from the same code and supercells as its levels, with no dispersion forces. The rev-vdW-DF2 value comes from single points in VASP on r²SCAN's structures and spins, at each charge within 0.5 eV of the lowest in r²SCAN. HSE06's and rev-vdW-DF2's formation energies haven't been checked against measurements.", "r²SCAN+rVV10": {"program": "VASP, shifted towards our DFT code", "charge": 1, "energy_eV": -1.28}, "HSE06": {"program": "our DFT code", "charge": 1, "energy_eV": -1.26, "by_charge_with_fermi_level_at_valence_band_top_eV": {"+1": -1.58}}, "rev-vdW-DF2": {"program": "VASP, shifted towards our DFT code", "charge": 1, "energy_eV": -1.15}, "agreement": {"on_the_sign": "they agree", "spread_eV": 0.13, "spread_as_percent_of_the_mean_size": 11}}, "explaining_quantities": {"about": "These are for the first supercell, and the charges that came out stable, except those whose energy is only an estimate. Each functional relaxes from the last one's structure, and stops once it's predicted to gain under 8 meV more (16 in r²SCAN, after its first step), so distances may be a few hundredths of an Å off its own minimum, or still the last one's. One k-point can split bonds that should be equal, by as much as 6% for a soft centre in a narrow gap, and so a splitting of that size doesn't show a real distortion. A guest's move off its site may be false too. Orbitals are Kohn–Sham ones at the supercell's one k-point, which misses the band edges, and count from that functional's own valence-band top with no correction for the cell's charge, so they aren't transition levels. The nearest atoms needn't all be bonded.", "host_band_edges_on_r²SCAN+rVV10's_structure_with_the_mean_potentials_aligned": {"r²SCAN+rVV10": {"valence_band_top_eV": 0.0, "conduction_band_bottom_eV": 0.44}, "HSE06": {"valence_band_top_eV": -0.16, "conduction_band_bottom_eV": 0.44}}, "host_static_permittivity_in_r²SCAN_principal_values": [27.1, 157.0, 159.9], "r²SCAN+rVV10": {"moments_and_shares": "within VASP's atomic spheres", "by_charge": {"+1": {"no_atom_moved_in_this_functional": true, "nearest_atoms_Å": {"Te": [2.9, 2.91, 2.91, 2.92, 2.93, 2.94], "Sb": [3.34, 3.34]}, "largest_move_of_a_host_atom_Å": 0.15, "the_cell's_moment_μB": 0, "highest_filled_orbital": {"eV": -0.23, "percent_on_the_guest": 0}, "lowest_empty_orbital": {"eV": 0.63, "percent_on_the_guest": 0}}}}, "HSE06": {"moments_and_shares": "Hirshfeld's and Voronoi's, in our DFT code", "by_charge": {"+1": {"nearest_atoms_Å": {"Te": [2.9, 2.9, 2.92, 2.92, 2.93, 2.94], "Sb": [3.36, 3.36]}, "largest_move_of_a_host_atom_Å": 0.15, "the_cell's_moment_μB": 0, "highest_filled_orbital": {"eV": -0.22, "percent_on_the_guest": 0}, "lowest_empty_orbital": {"eV": 0.9, "percent_on_the_guest": 1}}}}, "DD-RSH-CAM": {"moments_and_shares": "Hirshfeld's and Voronoi's, in our DFT code", "by_charge": {"+1": {"nearest_atoms_Å": {"Te": [2.89, 2.89, 2.91, 2.91, 2.92, 2.93], "Sb": [3.35, 3.36]}, "largest_move_of_a_host_atom_Å": 0.15, "the_cell's_moment_μB": 0, "highest_filled_orbital": {"eV": -0.24, "percent_on_the_guest": 0}, "lowest_empty_orbital": {"eV": 0.72, "percent_on_the_guest": 1}}}}}, "structure": {"host": {"relaxed_in": "r²SCAN+rVV10", "relaxed_by": "our DFT code", "cell": {"a": 7.526, "b": 4.339, "c": 10.692, "beta": 103.61}, "sites": [["Bi", "2m", 0.3967, 0, 0.1951], ["Sb", "2n", 0.1013, 0.5, 0.8084], ["Te", "1a", 0, 0, 0], ["Te", "1e", 0.5, 0.5, 0], ["Te", "2m", 0.2064, 0, 0.646], ["Te", "2n", 0.2771, 0.5, 0.3604]], "starting_structure": "an ordered model of a disordered alloy, made by putting other elements into a structure from the Materials Project or the Crystallography Open Database and relaxing it with the learned potential PET-OMat"}, "defect_in_r²SCAN+rVV10": {"supercell_vectors_Å": [[-7.526, 8.678, 0.004], [5.016, 4.339, 10.388], [2.51, 8.678, -10.393]], "the_16_nearest_atoms_from_the_guest_by_charge_Å": {"+1": [["Te", -2.49, 0.0, 1.5], ["Te", 2.5, 0.0, -1.49], ["Te", -1.17, 2.15, -1.58], ["Te", 1.18, -2.15, 1.58], ["Te", -1.19, -2.18, -1.56], ["Te", 1.19, 2.19, 1.56], ["Sb", 0.02, -0.01, -3.34], ["Sb", -0.01, 0.02, 3.34], ["Te", 2.49, -4.34, -1.43], ["Te", -2.48, -4.35, 1.43], ["Te", 2.49, 4.35, -1.42], ["Te", -2.49, 4.35, 1.44], ["Te", -5.07, 0.01, -1.41], ["Te", 5.07, 0.0, 1.42], ["Sb", 0.05, -4.34, -3.19], ["Bi", -3.79, 2.16, -3.17]]}}}, "notes": {"on all the methods": ["Charges from +1 to −1 were calculated, in a supercell of 50 atoms whose images lie 11.5 Å apart. There, at one mean-value k-point, away from Γ, VASP relaxed 44 defect structures with PBEsol, and then, with r²SCAN+rVV10, the best at each charge that the defect held. A relaxation stops, often at its first step in the second functional, once it is predicted to gain under 4 meV more in the first or 8 meV in the second (16 after its first step), and that gain is counted. One that runs out of steps may have up to 50 meV left. The size correction (after Kumagai and Oba) uses a static permittivity of 27 to 160 by axis. Across a direct gap of only 0.47 eV that permittivity may be too large, and so the correction too small. It may also be unconverged. Of the structures in PBEsol, 24 began from random places, at a charge of +1. An earlier best structure at each such charge was also relaxed further in PBEsol, towards a tolerance of 0.2 meV. Where PBEsol left other forms near the best there, the lowest few were relaxed in r²SCAN+rVV10 too. That stage found no clearly lower state that is counted.", "Only its likeliest places and some random ones were calculated, so a lower one may have been missed.", "A guest that takes a host atom's site, and leaves that atom between the others, can count as this defect too, but the search often misses such forms. The values aren't compared with those of the two as separate defects, which may cost less.", "Only the nearest neighbours are listed, so longer bonds may be left out.", "Every value leaves out spin–orbit coupling, which in r²SCAN+rVV10 narrows the host's gap by 0.35 eV (78%).", "The host was relaxed with its symmetry kept. On a coarser k-mesh that both codes took, VASP's gap with the supercell's PAW files differs from our DFT code's in HSE06 by −0.069 eV (−11.4%), and in DD-RSH-CAM by −0.055 eV (−11.9%). The conduction-band bottom is set by our DFT code's gap, so depths below it from VASP's cells would change by as much against VASP's own.", "DD-RSH-CAM's share of exact exchange comes from the electronic permittivity in r²SCAN, and wasn't made self-consistent. Fitted to the screening in the random-phase approximation on r²SCAN's bands, its inverse range is 1.17 Å⁻¹.", "Spin–orbit coupling closes the host's gap in r²SCAN, or nearly does, and may invert its bands, so that gap's change may understate how far the edges move.", "The search can still miss a lower structure. In 91 settled defects of a random sample, twelve further random starting structures at each charge that they held lowered the least energy at some Fermi level by over 0.1 eV in 11, in r²SCAN's first supercell. The median of those falls was 0.4 eV (17% of the gap), and the largest 1.9 eV. Counting unstable charges too, 27 of 424 states fell by over 0.1 eV. This record's search had one more round than was tested there, and how often that still misses a structure wasn't measured.", "To scale any error here, 0.1 eV is 17% of this crystal's gap in HSE06. The tests and other runs of ours that the methods' notes cite mostly used earlier builds of the programs."], "on r²SCAN+rVV10": ["Aligned by the mean electrostatic potential, HSE06's valence-band top lies 0.16 eV below r²SCAN+rVV10's, and its conduction-band bottom 0.01 eV above r²SCAN+rVV10's, whose gap is 0.44 eV with the supercell's settings. Unless it is said below, a deep level stays put while those edges move, so its depth changes by that edge's shift.", "With r²SCAN+rVV10, VASP also relaxed the states that are stable or nearly so in a larger supercell, of 100 atoms whose images lie 15.1 Å apart, and corrected them likewise. That changed their energies by −0.01 eV at +1. In that cell they and the perfect crystal were last relaxed with four k-points in place of one, which by itself changed their energies by up to 0.01 eV. The results include those changes, while the structures are the first cell's. Any other charge takes the change of the nearest one that was repeated. Counting from the valence-band top, the first cell alone gave (+1/0) shallow, under 0.01 eV from the conduction-band bottom by a hydrogen-like model.", "The level (+1/0) is shallow: no deeper state of its electron was found by a search that began in PBEsol, and a hydrogen-like model with a calculated band mass of 0.17 free-electron masses binds it by under 0.01 eV.", "At a charge of +1, it has 6 Te at 2.90 to 2.94 Å and 2 Sb at 3.34 Å.", "These energies put the crystal 2 meV per atom above its competing phases of other formulas, which is within the functional's error, so it is taken as level with them, which narrows the chemical potentials' range or fixes them. From its element at 0 K, whatever else that would form, it costs 1.66 eV less.", "The chemical potentials rest on energies at 0 K in r²SCAN+rVV10, by our DFT code, of the elements, the host and any competing phases, each relaxed within its symmetry and searched for lower magnetic states in small cells. Those phases were picked from lists of known and predicted crystals by earlier calculations and learned potentials' estimates, so one may have been missed. Unmeasured cells that seem to be only the host with a little of the guest weren't counted."], "on HSE06": ["Our DFT code then relaxed the perfect cell and two of the defect's structures in HSE06, on the same lattice but without dispersion forces. The perfect cell's atoms moved by up to 0.05 Å, which gained 0.05 eV, and the defect's structures were given the same moves beforehand. The valence-band top and the gap of 0.63 eV are HSE06's by our DFT code for the crystal's own cell, whose atoms were relaxed likewise, but on a k-mesh and with its symmetry kept. That widened the gap by 0.03 eV.", "At each structure's end our DFT code searched for a lower electronic state, with the net spin free. The atoms were held in that search, so it can miss a state that is lower only once they have moved. For the states that count it found none more than 0.03 eV lower.", "With r²SCAN+rVV10, VASP also relaxed the states that are stable or nearly so in a larger supercell, of 100 atoms whose images lie 15.1 Å apart, and corrected them likewise. That changed their energies by −0.01 eV at +1. In that cell they and the perfect crystal were last relaxed with four k-points in place of one, which by itself changed their energies by up to 0.01 eV. HSE06 wasn't run in that cell, and its energies at those charges are given the same changes. Any other charge takes the change of the nearest one that was repeated.", "As the Fermi level rises through the gap, the defect's charge goes from +1 to 0. (+1/0) is shallow: no deeper state of its electron was found, and a hydrogen-like model with a calculated band mass of 0.17 free-electron masses binds it by under 0.01 eV. No negative state was found to be stable in the gap.", "Counting from the valence-band top, the study from r²SCAN+rVV10's energies, in HSE06's gap of 0.60 eV on r²SCAN's structure, has (+1/0) shallow, under 0.01 eV from the conduction-band bottom by a hydrogen-like model.", "At a charge of +1, it has 6 Te at 2.90 to 2.94 Å and 2 Sb at 3.36 Å.", "In HSE06 some of the charge is in a band at a charge of 0, so that state is left out.", "The defect's own relaxation in HSE06 gained 0.01 eV at +1.", "These further numbers aren't settled. A state at a charge of 0 isn't counted, since some of the charge is in a band. If it is counted, then by HSE06's own states, at +1 and 0, (+1/0) lies 0.16 eV inside the conduction band. The energy of so spread an electron depends on the cell. At its one k-point, the perfect crystal's lowest empty level lies 0.26 eV above the conduction-band bottom, and the electron gains up to 0.08 eV by exchange with itself.", "A shallow level's depth isn't the hybrid's own, since the model takes the mass and permittivity that the study in r²SCAN used."], "on DD-RSH-CAM": ["Our DFT code then relaxed the perfect cell and two of the defect's structures in DD-RSH-CAM, on the same lattice but without dispersion forces. The perfect cell's atoms moved by up to 0.02 Å, which gained 0.00 eV, and the defect's structures were given the same moves beforehand. The valence-band top and the gap of 0.47 eV are DD-RSH-CAM's by our DFT code for the crystal's own cell, whose atoms were relaxed likewise, but on a k-mesh and with its symmetry kept. That widened the gap by 0.01 eV. DD-RSH-CAM's share of exact exchange falls from 100% at short range to 3% at long range, which is the inverse of the crystal's electronic permittivity, and is half way between at 0.4 Å.", "At each structure's end our DFT code searched for a lower electronic state, with the net spin free. The atoms were held in that search, so it can miss a state that is lower only once they have moved. For the states that count it found none more than 0.03 eV lower.", "With r²SCAN+rVV10, VASP also relaxed the states that are stable or nearly so in a larger supercell, of 100 atoms whose images lie 15.1 Å apart, and corrected them likewise. That changed their energies by −0.01 eV at +1. In that cell they and the perfect crystal were last relaxed with four k-points in place of one, which by itself changed their energies by up to 0.01 eV. DD-RSH-CAM wasn't run in that cell, and its energies at those charges are given the same changes. Any other charge takes the change of the nearest one that was repeated.", "As the Fermi level rises through the gap, the defect's charge goes from +1 to 0. (+1/0) is shallow: no deeper state of its electron was found, and a hydrogen-like model with a calculated band mass of 0.17 free-electron masses binds it by under 0.01 eV. No negative state was found to be stable in the gap.", "Counting from the valence-band top, the study from r²SCAN+rVV10's energies, in HSE06's gap of 0.6 eV, has (+1/0) shallow, under 0.01 eV from the conduction-band bottom by a hydrogen-like model.", "At a charge of +1, it has 6 Te at 2.89 to 2.93 Å and 2 Sb at 3.35 Å.", "In DD-RSH-CAM some of the charge is in a band at a charge of 0, so that state is left out.", "The defect's own relaxation in DD-RSH-CAM gained 0.00 eV at +1.", "These further numbers aren't settled. A state at a charge of 0 isn't counted, since some of the charge is in a band. If it is counted, then by DD-RSH-CAM's own states, at +1 and 0, (+1/0) lies 0.17 eV inside the conduction band. The energy of so spread an electron depends on the cell. At its one k-point, the perfect crystal's lowest empty level lies 0.25 eV above the conduction-band bottom, and the electron gains up to 0.06 eV by exchange with itself.", "A shallow level's depth isn't the hybrid's own, since the model takes the mass and permittivity that the study in r²SCAN used."]}, "run_times": ["HSE06 single point, with a search for lower states, in our DFT code (50 atoms): 288 s on 8 vCPUs (AMD EPYC).", "HSE06 relaxation, with a search for lower states, in our DFT code, 3 runs (50 to 51 atoms): 207 to 1,008 s each on 8 vCPUs (AMD EPYC, Intel Xeon).", "HSE06 band edges of the host in our DFT code (10 atoms): 12 s on 16 vCPUs (AMD EPYC).", "HSE06 relaxation of the host's own cell in our DFT code (10 atoms): 47 s on 8 vCPUs (AMD EPYC).", "HSE06 band edges of the host in our DFT code (10 atoms): 24 s on 8 vCPUs (AMD EPYC).", "DD-RSH-CAM single point, with a search for lower states, in our DFT code (50 atoms): 388 s on 8 vCPUs (AMD EPYC).", "DD-RSH-CAM relaxation, with a search for lower states, in our DFT code, 3 runs (50 to 51 atoms): 279 to 451 s each on 8 vCPUs (AMD EPYC).", "DD-RSH-CAM band edges of the host in our DFT code (10 atoms): 14 s on 16 vCPUs (AMD EPYC).", "DD-RSH-CAM relaxation of the host's own cell in our DFT code (10 atoms): 58 s on 8 vCPUs (AMD EPYC).", "DD-RSH-CAM band edges of the host in our DFT code (10 atoms): 74 s on 8 vCPUs (Intel Xeon).", "HSE06 single point of a reference in our DFT code (1 atoms): 7 s on 8 vCPUs (AMD EPYC).", "r²SCAN+rVV10 single point, with a search for lower states, in our DFT code, 2 runs (50 to 51 atoms): 62 to 63 s each on 8 vCPUs (AMD EPYC, Intel Xeon).", "r²SCAN+rVV10 single point of a reference in our DFT code (1 atoms): 7 s on 8 vCPUs (Intel Xeon)."]}